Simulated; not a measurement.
{"formula": "Rb3Sr2US6", "space_group": "C2/m", "property": "magnetic ground state among collinear orders", "method": {"name": "r²SCAN+rVV10", "program": "dft", "known_error": "On compounds of Ce, Yb and the actinides in our tests, it told rightly whether a magnet has a net moment or is an antiferromagnet in 29 of 41, and gave moments to 30 of 43 that have no magnetic order. Its competing phases and elements may have used any of our builds. Put on one zero, their energies agreed within 0.13 meV per atom in nine of ten, but about one magnetic run in fifty ended in another state."}, "notes": ["The moments are spins alone, and a site's is that within a sphere whose radius is about 0.4 of its atom's shortest bond.", "A label such as S1 counts that element's sites, in the structure's order.", "The values with spin–orbit coupling rest on a further run, with no atom moved and the spins started along c. All the others leave it out. A small change in an actinide's spin doesn't show that the coupling matters little.", "A partly filled 5f shell has several states in r²SCAN, and a calculation can end in one that is up to 0.1 eV per atom above the lowest, with another gap and another ranking of the magnetic orders.", "The moments on uranium are the spins alone, without the orbital moment, which opposes the spin and is usually as large or larger. The real moments on uranium, and their order, may be quite different, or they may vanish.", "r²SCAN puts the filled 5f levels of uranium too high and the empty ones too low, so the real gap may be much wider than r²SCAN's.", "With spin–orbit coupling a gap in r²SCAN+rVV10 is usually too narrow, so it needn't be nearer the real one than the gap without."], "caution": "Some of these results are doubtful; see the notes after them.", "values": {"magnetic_order": "ferromagnetic", "kind_of_order_is_decided_in_this_method": false, "net_moment_μB_per_formula_unit": 1.0, "magnetisation_T": 0.033, "site_moments_μB": {"U": 1.21, "S1": -0.05, "S2": -0.04}, "with_spin_orbit": {"sizes_of_spin_moments_μB": {"U": 1.1}, "net_spin_moment_μB_per_formula_unit": 0.93}, "without_it_on_the_same_k_points": {"sizes_of_spin_moments_μB": {"U": 1.21}, "net_spin_moment_μB_per_formula_unit": 1.0}, "list_of_orders": [{"order": "spins opposed in 2/3 of the U–U pairs at 7.33 Å and none at 7.95 Å", "energy_meV_per_magnetic_atom": -0.3}, {"order": "spins opposed in none of the U–U pairs at 7.33 Å and all at 7.95 Å", "energy_meV_per_magnetic_atom": -0.2}, {"order": "spins opposed in 2/3 of the U–U pairs at 7.33 Å and all at 7.95 Å", "energy_meV_per_magnetic_atom": -0.2}, {"order": "parallel spins", "energy_meV_per_magnetic_atom": 0}]}, "structure": {"cell": {"a": 7.342, "b": 12.692, "c": 7.947, "beta": 107.93}, "sites": [["Rb", "2a", 0, 0, 0], ["Rb", "4g", 0, 0.326, 0], ["Sr", "4h", 0, 0.166, 0.5], ["U", "2d", 0, 0.5, 0.5], ["S", "4i", 0.2692, 0, 0.7002], ["S", "8j", 0.2157, 0.3502, 0.698]], "relaxed_in": "r²SCAN+rVV10", "starting_structure": "a calculated one from the Alexandria database"}, "ground_state": {"method": "r²SCAN+rVV10", "program": "dft", "energy_above_hull_meV_per_atom": 0}, "notes_on_the_results": {"notes": ["By their coarse meshes of k-points, the list's energies can be several meV off.", "The magnetic order is undecided, since the lowest states are too close to rank with confidence. One of them has opposed spins and no net moment, and the values are for another. The spins lie 7.3 Å or more apart and hardly couple, so they would be paramagnetic at all but the lowest temperatures.", "No state is clearly lower than this one, of those found from seven collinear starts. The list's distances and energies, per U, are from rougher runs with fewer k-points, on the structure relaxed from parallel spins. With the full k-points, and relaxed only where that promised a gain, the best other state lies 0.2 meV per U lower. That is so slight that parallel spins are shown by convention. In the rougher runs, an opposed order at −0.2 meV per U has a gap in r²SCAN+rVV10 that is 0.09 eV wider than parallel spins'. The list leaves out the state without moments, which lies at +666."]}}